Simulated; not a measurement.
{"formula": "Hf4IrPd3", "space_group": "Pm", "property": "relaxed structure and formation energy", "method": {"name": "r²SCAN", "program": "dft", "known_error": "On alloys and other crystals with few anions or none in our tests, it missed measured formation enthalpies by 0.05 eV per atom and volumes by 1.5% on average. Its competing phases and elements may have used any of our builds. Put on one zero, their energies agreed within 0.13 meV per atom in nine of ten, but about one magnetic run in fifty ended in another state."}, "notes": ["A learned potential took the relaxation's first steps, and DFT finished it. No distortion of lower symmetry was looked for, except any that an order of spins or orbitals brings, so the crystal may be unstable against one.", "The values with spin–orbit coupling rest on a further run, with no atom moved. All the others leave it out.", "The hull is built from a list of measured and predicted phases of these elements, in the same method. Most of those were relaxed by a learned potential and then loosely by DFT, which in a few left the potential's cell as it was.", "In our tests the cohesive energies of 22 transition metals missed by 0.4 eV per atom on average, and a compound carries its elements' errors in proportion.", "The states at the Fermi level are averaged over about 0.1 eV.", "A label such as Hf1 counts that element's sites, in the structure's order.", "The formation energy is relative to hcp Hf, fcc Ir and fcc Pd (ferromagnetic in r²SCAN, unlike the real metal; the moments lower that metal by about 10 meV per Pd atom).", "Our list of phases has no other structure of this formula, so none was compared."], "structure": {"cell": {"a": 5.383, "b": 4.408, "c": 6.199, "beta": 89.51}, "sites": [["Hf", "1a", 0, 0, 0], ["Hf", "1a", 0.2292, 0, 0.4974], ["Hf", "1b", 0.5126, 0.5, 0.8587], ["Hf", "1b", 0.7089, 0.5, 0.3413], ["Ir", "1a", 0.5218, 0, 0.1288], ["Pd", "1a", 0.7103, 0, 0.6251], ["Pd", "1b", 0.0241, 0.5, 0.7105], ["Pd", "1b", 0.1941, 0.5, 0.2224]], "relaxed_in": "r²SCAN", "before_relaxation": {"source": "a guess, made by putting other elements into another crystal's structure, and relaxing or resizing it with learned potentials", "space_group": "Pm", "cell": {"a": 5.346, "b": 4.451, "c": 6.168, "beta": 90.12}, "sites": [["Hf", "1a", 0, 0, 0], ["Hf", "1a", 0.23, 0, 0.4975], ["Hf", "1b", 0.51, 0.5, 0.8585], ["Hf", "1b", 0.7134, 0.5, 0.3434], ["Ir", "1a", 0.524, 0, 0.1298], ["Pd", "1a", 0.7104, 0, 0.626], ["Pd", "1b", 0.0249, 0.5, 0.7086], ["Pd", "1b", 0.1964, 0.5, 0.2198]]}}, "values": {"formation_energy_eV_per_atom": -0.788, "energy_above_hull_meV_per_atom": 1, "cohesive_energy_eV_per_atom": 6.4, "band_gap_eV": 0.0, "states_at_fermi_level_per_eV_per_atom": 0.69, "unenhanced_sommerfeld_coefficient_mJ_per_K2_per_mol_of_atoms": 1.62, "density_g_per_cm3": 13.84, "volume_Å3_per_atom": 18.38, "magnetic_order": "none", "formation_energy_with_spin_orbit_eV_per_atom": -0.791, "band_gap_with_spin_orbit_eV": 0.0, "states_at_fermi_level_with_spin_orbit_per_eV_per_atom": 0.7, "dimensions_of_bonding": 3, "is_polar": true, "nearest_neighbours_Å": {"Hf–Ir": 2.69, "Hf–Pd": 2.71}, "neighbours": {"Hf1": "2 Ir at 2.69 and 2.93 Å, 5 Pd (3 at 2.81 and 2 at 2.84 Å) and 8 Hf at 3.33 to 3.63 Å", "Hf2": "6 Pd (1 at 2.71, 4 at 2.79 and 1 at 2.90 Å), 1 Ir at 2.76 Å and 6 Hf at 3.33 to 3.52 Å", "Hf3": "2 Ir at 2.77 Å, 5 Pd at 2.79 to 2.90 Å and 8 Hf at 3.18 to 3.63 Å", "Hf4": "5 Pd at 2.71 to 2.87 Å, 2 Ir at 2.76 Å and 6 Hf at 3.18 to 3.52 Å", "Ir": "7 Hf at 2.69 to 2.93 Å and 4 Pd (2 at 2.88, 1 at 3.25 and 1 at 3.27 Å)", "Pd1": "7 Hf at 2.71 to 2.90 Å, 2 Pd at 2.83 Å and 2 Ir at 3.25 and 3.27 Å", "Pd2": "7 Hf at 2.79 to 2.90 Å and 4 Pd (2 at 2.83, 1 at 3.15 and 1 at 3.31 Å)", "Pd3": "7 Hf at 2.71 to 2.87 Å, 2 Ir at 2.88 Å and 2 Pd at 3.15 and 3.31 Å"}, "lowest_mixture_of_other_formulas": [{"formula": "Hf3Pd5", "space_group": "P4/mmm", "share_of_atoms": 0.5, "formation_energy_eV_per_atom": -0.797, "structure_is_by_analogy": true}, {"formula": "Hf2Ir", "space_group": "Pnma", "share_of_atoms": 0.375, "formation_energy_eV_per_atom": -0.812, "structure_is_from": "OQMD"}, {"formula": "HfPd", "space_group": "Cmcm", "share_of_atoms": 0.125, "formation_energy_eV_per_atom": -0.684, "structure_is_by_analogy": true}], "energy_above_that_mixture_meV_per_atom": 1}, "notes_on_the_results": {"notes": ["The relaxed crystal is itself among the listed phases, one built by analogy with a form of IrPd₃Ge₄.", "No lower state came from starting with parallel or opposed spins."]}, "run_times": {"relaxation_and_ground_state": ["The learned potential PET-MAD, first guess at the structure, which DFT may not use (8 atoms): 16 s on 4 vCPUs (AMD EPYC).", "r²SCAN single point, 12 runs (8 atoms): from 25 s (75 k-points, spin-polarised) to 1.8 min (224 k-points, spin-polarised, light settings) on 4 vCPUs, summing to 14 min.", "r²SCAN single point (8 atoms, 576 k-points): 17 s on 16 vCPUs (AMD EPYC).", "r²SCAN relaxation (8 atoms, 240 k-points, 6 steps): 22 s on 16 vCPUs (AMD EPYC).", "r²SCAN single point with band energies (8 atoms, 300 k-points, bands at 420 k-points): 30 s on 16 vCPUs (AMD EPYC).", "r²SCAN single point with density of states (8 atoms, 160 k-points, 1,280-point k-mesh for the density of states): 19 s on 16 vCPUs (AMD EPYC).", "r²SCAN+SOC single point with density of states (8 atoms, 160 k-points, 1,280-point k-mesh for the density of states): 70 s on 16 vCPUs (AMD EPYC).", "Together these used 99 vCPU-minutes."]}}